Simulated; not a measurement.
{"formula": "TcCl4", "space_group": "Pbca", "property": "orbital make-up of the electronic states", "method": {"name": "r²SCAN+rVV10, with Löwdin's projections of the states", "program": "our DFT code", "known_error": "In our tests on 61 crystals, our DFT code and VASP agreed within 0.05 eV on a centre and 1 point on a share nine times in ten, but another choice of orbitals often changes a share by 10 to 60% of itself, and typically moves a centre by 0.1 eV, or by 0.3 for an early metal's d and 0.7 for a metal's p."}, "notes": ["Our DFT code projects the states on free atoms' orbitals, made orthogonal by Löwdin's method, and our own script averages over energy, so counts and shares are approximate.", "A shell's centre is the mean energy of the middle 80% of its filled states, over all its element's atoms, and its marks are the means around their 10% and 90% points. Its count includes its share of the bonds, so a formally empty shell has one too.", "Energies are from the valence-band top, and states are counted down to −12 eV, or −17 for Cl 3p. A shell may have gaps between its marks, so its centre is a mean and needn't be a level. Weight in a distant band can pull a mark far out, and the centre too.", "The shares of the highest filled and the lowest empty state are means over any states that are degenerate with them. Those within 0.3 eV can differ, since a flatter band nearby can outweigh that state.", "The rest of the states lies in shells that aren't named, such as most elements' outer s, or in no orbital, as between the atoms. Most metals' empty p shells aren't projected on, so their neighbours' counts and shares take in part of that weight.", "The remaining notes are on the crystal's structure and ground state.", "Without a U, the gap in r²SCAN+rVV10 of a compound with moments on an open d shell can be several times too narrow.", "r²SCAN+rVV10 can choose the wrong magnetic order, or give one to a crystal that really has none."], "values": {"filled_shells": {"Tc 4d": {"electrons_per_atom": 5.2, "centre_eV": -3.03, "lower_mark_eV": -5.0, "upper_mark_eV": -0.3}, "Cl 3p": {"electrons_per_atom": 5.3, "centre_eV": -2.69, "lower_mark_eV": -4.8, "upper_mark_eV": -0.8}}, "shares_within_0.3_eV_of_the_valence_band_top_percent": {"Cl 3p": 58, "Tc 4d": 42, "the rest": 1}, "shares_within_0.3_eV_of_the_conduction_band_bottom_percent": {"Tc 4d": 74, "Cl 3p": 23, "the rest": 2}, "shares_of_the_highest_filled_state_percent": {"Cl 3p": 57, "Tc 4d": 43, "the rest": 1}, "shares_of_the_lowest_empty_state_percent": {"Tc 4d": 75, "Cl 3p": 22, "the rest": 3}}, "structure": {"cell": {"a": 6.022, "b": 11.542, "c": 13.978}, "sites": [["Tc", "8c", 0.0962, 0.1284, 0.1782], ["Cl", "8c", 0.0544, 0.7482, 0.4303], ["Cl", "8c", 0.0778, 0.7444, 0.1917], ["Cl", "8c", 0.2294, 0.5122, 0.3084], ["Cl", "8c", 0.2468, 0.0088, 0.0695]], "relaxed_in": "r²SCAN+rVV10", "starting_structure": "a measured one from the Crystallography Open Database"}, "ground_state": {"method": "r²SCAN+rVV10", "program": "our DFT code", "energy_above_hull_meV_per_atom": 0, "magnetic_order": "antiferromagnetic"}, "run_times": {"this_property": ["Our DFT code, r²SCAN+rVV10 single point with density of states (80 atoms, 3×3×3 k-mesh, 144-point k-mesh for the density of states, spin-polarised): 44 min on 16 vCPUs (AMD EPYC)."]}}